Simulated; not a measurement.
{"title": "Sc dissolved in Pd₂Si", "series": ["Guests in Pd₂Si, on the Pd site", "Guests in Pd₂Si, on the Si site", "Sc in silicides, on a metal's site", "Sc in silicides, on a non-metal's site"], "method": "Plane-wave PAW DFT in our DFT code, in a neutral periodic cell of the ideal crystal, of fixed size, at 0 K, with no zero-point energy or spin–orbit coupling. The learned potential PET-OMat-S 1.0 proposed starting structures, and gives none of the values. r²SCAN relaxed them with quicker settings: a 2×2×2 k-mesh, a smearing of 0.2 eV, coarser grids, larger cores for a host's late metals, and plane waves that fade out around 390 eV. r²SCAN's energies are single points at those structures, on a 6×6×5 mesh (interpolated from a coarser one) with that cutoff at 390 eV and a search for lower electronic and magnetic states, and are extrapolated from a smearing of 0.1 eV to none. PBEsol, RPBE and optB86b-vdW gave single points on the coarse mesh, with spin only where r²SCAN has moments and with those structures stretched to each one's own lattice, and take r²SCAN's correction for the mesh.", "definitions": "A solution energy is that of putting one guest atom in the crystal, and is positive where that costs energy. The guest comes from hexagonal close-packed Sc. A removed host atom goes to a reservoir at either of two limits. Each is where the host meets that pure element (face-centred cubic Pd; diamond-cubic Si) or, if that comes first, where the other element's vacancies cost nothing. Each method has its own limits, which are named as in r²SCAN. These are outer bounds, which ignore antisites, the host's other compounds and any that the guest would form. A relaxation volume is by how much the defect would swell the crystal at a fixed shape (which the bulk modulus also assumes), from the cell's pressure. The strain energy is roughly what that swelling would take off the solution energy, and hasn't been taken off. A route's highest saddle includes the making of any vacancy, and so is its activation energy in equilibrium, along its easiest direction. Routes and sites that aren't listed aren't compared, and may be lower.", "known_errors": "These solution energies haven't been checked against measurements. In compounds, activation energies were on average 51% off the measured ones, and 9 of 10 were too high. That misses our mark for the values. In tests, a final mesh 1.6 times as dense moved 9 solution energies by 0.03 eV on average (0.9% of their size, and 0.06 eV at most). Cells of twice the size moved 15 solution energies by 0.05 eV on average (1.4% of their size, and 0.19 eV at most). VASP in our DFT code's place moved 9 solution energies by 0.01 eV on average (0.3% of their size, and 0.03 eV at most).", "host": {"name": "Pd₂Si", "structure": "Fe₂P type", "space_group": "P-62m (189)", "r²SCAN lattice constants, Å": [6.468, 6.468, 3.505], "r²SCAN bulk modulus, GPa": 194, "supercell": "108 sites, at least 11.2 Å from their images", "formation energy, eV per atom": {"r²SCAN": -0.69, "PBEsol": -0.76, "RPBE": -0.66, "optB86b-vdW": -0.67}, "r²SCAN mean Bader charges, e": {"Pd": -0.39, "Si": 0.78}, "r²SCAN chemical potentials, in eV from the pure elements'": {"Pd-rich": {"Pd": 0.0, "Si": -2.08}, "Si-rich": {"Pd": -1.04, "Si": 0.0}}}, "sites": {"on the Pd site": {"solution energy, eV": {"against pure Pd": {"r²SCAN": -0.84, "PBEsol": -0.77, "RPBE": -0.79, "optB86b-vdW": -0.84}, "Pd-rich": {"r²SCAN": -0.84, "PBEsol": -0.77, "RPBE": -0.79, "optB86b-vdW": -0.84}, "Si-rich": {"r²SCAN": -1.88, "PBEsol": -1.91, "RPBE": -1.78, "optB86b-vdW": -1.85}}, "agreement": "r²SCAN, PBEsol, RPBE and optB86b-vdW put its value against pure Pd from -0.84 to -0.77 eV, a spread of 8% of r²SCAN's value.", "in r²SCAN": {"guest's nearest atoms' distances, Å": {"Pd": [2.77, 2.77, 2.92, 2.92, 2.92, 2.92, 3.08, 3.19, 3.26, 3.36, 3.49, 3.49], "Si": [2.84, 2.84, 2.85, 2.85, 2.85]}, "guest's Bader charge, e": 1.66, "guest's Bader volume, Å³": 10.1, "guest's moment, μB": 0.0, "relaxation volume, Å³": 6.1, "those distances in the perfect crystal, Å": {"Si": [2.55, 2.65, 2.65, 2.65, 2.65], "Pd": [2.82, 2.82, 2.85, 2.85, 2.85, 2.85]}, "guest's distance from the site, Å": 0.17, "largest move of a host atom, Å": 0.27, "strain energy of the fixed cell, eV": 0.01, "atoms around the guest (x y z from it, Å)": "Pd 2.03 0.00 1.87; Pd 2.03 0.00 -1.87; Si 0.54 -1.94 -2.00; Si 0.54 -1.94 2.00; Si 0.55 1.95 -2.00; Si 0.55 1.95 2.00; Si -2.85 0.02 0.00; Pd -1.85 1.46 -1.71; Pd -1.85 1.46 1.71; Pd -1.87 -1.45 -1.71; Pd -1.87 -1.45 1.71; Pd 2.25 2.10 0.00; Pd 2.37 -2.13 0.00; Pd -0.55 -3.22 0.00; Pd -0.62 3.30 0.00; Pd -0.21 0.00 -3.49; Pd -0.21 0.00 3.49", "each Wyckoff site's energy over the lowest, with the quicker settings, eV": [["3f", 1.79], ["3g", 0.0]]}}, "on the Si site": {"solution energy, eV": {"against pure Si": {"r²SCAN": -0.35, "PBEsol": 0.07, "RPBE": -0.28, "optB86b-vdW": -0.28}, "Pd-rich": {"r²SCAN": -2.43, "PBEsol": -2.22, "RPBE": -2.26, "optB86b-vdW": -2.3}, "Si-rich": {"r²SCAN": -0.35, "PBEsol": 0.07, "RPBE": -0.28, "optB86b-vdW": -0.28}}, "agreement": "r²SCAN, PBEsol, RPBE and optB86b-vdW put its value against pure Si from -0.35 to 0.07 eV, a spread of 120% of r²SCAN's value, and differ on its sign.", "in r²SCAN": {"guest's nearest atoms' distances, Å": {"Pd": [2.56, 2.56, 2.56, 2.79, 2.79, 2.79, 2.79, 2.8, 2.8], "Si": [3.31]}, "guest's Bader charge, e": 1.63, "guest's Bader volume, Å³": 9.8, "guest's moment, μB": 0.0, "relaxation volume, Å³": 9.0, "those distances in the perfect crystal, Å": {"Pd": [2.41, 2.41, 2.41, 2.65, 2.65, 2.65, 2.65, 2.65, 2.65]}, "guest's distance from the site, Å": 0.01, "largest move of a host atom, Å": 0.19, "strain energy of the fixed cell, eV": 0.03, "atoms around the guest (x y z from it, Å)": "Pd -2.52 -0.42 0.01; Pd 1.62 -1.98 0.01; Pd 0.90 2.39 0.01; Pd -1.41 1.65 -1.75; Pd -0.73 -2.05 -1.75; Pd 2.14 0.40 -1.75; Pd -1.41 1.65 1.76; Pd -0.73 -2.05 1.76; Pd 2.14 0.40 1.76; Si 0.00 0.00 -3.31; Si 0.00 0.00 3.33", "each Wyckoff site's energy over the lowest, with the quicker settings, eV": [["2c", 0.0], ["1b", 1.41]]}}}, "compared": {"Pd-rich": {"lowest of these sites": {"r²SCAN": "Si site", "PBEsol": "Si site", "RPBE": "Si site", "optB86b-vdW": "Si site"}, "each route's highest saddle over the guest on its lowest site, eV": {"by Pd vacancies": {"r²SCAN": 4.26, "PBEsol": 4.42, "RPBE": 3.9, "optB86b-vdW": 4.23}}}, "Si-rich": {"lowest of these sites": {"r²SCAN": "Pd site", "PBEsol": "Pd site", "RPBE": "Pd site", "optB86b-vdW": "Pd site"}, "each route's highest saddle over the guest on its lowest site, eV": {"by Pd vacancies": {"r²SCAN": 1.63, "PBEsol": 1.82, "RPBE": 1.44, "optB86b-vdW": 1.76}}}}, "run_times": ["r²SCAN relaxation of the perfect supercell, in our DFT code (108 atoms): 83 s on 16 vCPUs (AMD EPYC).", "r²SCAN single points at the full cutoff, on the fine mesh with a search for lower electronic states, and on the coarse mesh, in our DFT code, 3 runs (108 atoms): 28 to 32 s each on one H100.", "single points in PBEsol, RPBE, optB86b-vdW, in our DFT code, 3 runs (108 atoms): 11 to 12 s each on one H100.", "relaxations of a reference crystal or molecule in each functional, in our DFT code, 8 runs (1 to 9 atoms): 5 to 43 s each on 8 vCPUs (AMD EPYC, Intel Xeon).", "a search for single sites' forms with the learned potential PET-OMat-S 1.0, which only proposes structures, 2 runs (108 atoms): 89 to 91 s each on 4 vCPUs (Intel Xeon).", "r²SCAN relaxations of one site, in our DFT code, 2 runs (108 atoms): 165 to 296 s each on 8 vCPUs (AMD EPYC 9755)."]}